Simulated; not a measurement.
{"formula": "Sc3Cu3Sb4", "space_group": "I-43d", "property": "band gap under pressure", "method": {"name": "r²SCAN, from cells of slightly less and more volume with the shape and atoms relaxed, at 0 K", "program": "dft", "known_error": "In our tests of r²SCAN on nine mostly stiff crystals without moments, the gap's dE/d ln V was on average 1.0 eV from the measured one and its dE/dP 7 meV per GPa, though a soft crystal's error per GPa can be many times that."}, "notes": ["The slopes leave out spin–orbit coupling, which can change them."], "caution": "Some of these results are doubtful; see the notes after them.", "structure": {"cell": {"a": 9.282}, "sites": [["Sc", "12a", 0.375, 0, 0.25], ["Cu", "12b", 0.875, 0, 0.25], ["Sb", "16c", 0.0791, 0.0791, 0.0791]], "relaxed_in": "r²SCAN", "starting_structure": "a calculated one from the Alexandria database"}, "values": {"gap_slope_with_pressure_meV_per_GPa": 7.4, "gap_slope_with_log_volume_eV": -0.64, "least_direct_gap_slope_with_log_volume_eV": -1.38, "hydrostatic_bulk_modulus_GPa": 86.9}, "ground_state": {"method": "r²SCAN", "program": "dft", "energy_above_hull_meV_per_atom": 50, "band_gap_eV": 0.35, "band_gap_with_spin_orbit_eV": 0.28, "magnetic_order": "none"}, "notes_on_the_results": {"notes": ["With 1% less and more volume (steps of 0.01 in ln V), and the shape and atoms relaxed, the pressure changes by +0.88 and −0.86 GPa, which is a bulk modulus of 86.9 GPa.", "The r²SCAN gap changes by +7 meV when squeezed and by −6 meV when stretched, so dE/d ln V is −0.64 eV and dE/dP is 7.4 meV per GPa.", "The least direct gap changes by +15 meV when squeezed and by −12 meV when stretched, so its dE/d ln V is −1.38 eV and its dE/dP is 15.9 meV per GPa.", "A slope of under 1 eV in the volume is within the method's error, so even its sign is unsure.", "The remaining notes are on the crystal's structure and ground state.", "The ground state's band edges weren't searched for again with spin–orbit coupling, so its gap with that may be too wide.", "In r²SCAN, a gap as narrow as this crystal's is often half the real one, or less."]}, "run_times": {"this_property": ["r²SCAN relaxation in a fixed cell, 3 runs (20 atoms, 5×5×5 k-mesh): from 15 s (1 step) to 23 s (3 steps) on 16 vCPUs (AMD EPYC), summing to 58 s.", "r²SCAN single point with band energies, 3 runs (20 atoms, 4×4×4 k-mesh, bands at 10 k-points): 23 to 27 s each on 4 vCPUs (AMD EPYC), summing to 75 s.", "Together these used 20 vCPU-minutes."]}}